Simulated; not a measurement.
{"formula": "Rb2SeCl4", "space_group": "I4/mmm", "property": "orbital make-up of the electronic states", "method": {"name": "r²SCAN+rVV10, with Löwdin's projections of the states", "program": "our DFT code", "known_error": "In our tests on 61 crystals, our DFT code and VASP agreed within 0.05 eV on a centre and 1 point on a share nine times in ten, but another choice of orbitals often changes a share by 10 to 60% of itself, and typically moves a centre by 0.1 eV, or by 0.3 for an early metal's d and 0.7 for a metal's p."}, "notes": ["Our DFT code projects the states on free atoms' orbitals, made orthogonal by Löwdin's method, and our own script averages over energy, so counts and shares are approximate.", "A shell's centre is the mean energy of the middle 80% of its filled states, over all its element's atoms, and its marks are the means around their 10% and 90% points. Its count includes its share of the bonds, so a formally empty shell has one too.", "Energies are from the valence-band top, and states are counted down to −17 eV. A shell may have gaps between its marks, so its centre is a mean and needn't be a level. Weight in a distant band can pull a mark far out, and the centre too.", "The shares of the highest filled and the lowest empty state are means over any states that are degenerate with them. Those within 0.3 eV can differ, since a flatter band nearby can outweigh that state.", "The rest of the states lies in shells that aren't named, such as most elements' outer s, or in no orbital, as between the atoms. Most metals' empty p shells aren't projected on, so their neighbours' counts and shares take in part of that weight.", "These states are calculated without spin–orbit coupling, which would split Rb 4p and Se 4p.", "The remaining notes are on the crystal's structure and ground state.", "The gap of a halide in r²SCAN+rVV10 is typically 25 to 35% too narrow, by our tests."], "structure": {"cell": {"a": 7.21, "c": 8.588}, "sites": [["Rb", "4d", 0, 0.5, 0.25], ["Se", "2a", 0, 0, 0], ["Cl", "8h", 0.2415, 0.2415, 0]], "relaxed_in": "r²SCAN+rVV10", "starting_structure": "a calculated one from the Alexandria database"}, "values": {"filled_shells": {"Rb 4p": {"electrons_per_atom": 6.0, "centre_eV": -9.63, "lower_mark_eV": -9.7, "upper_mark_eV": -9.6}, "Se 4p": {"electrons_per_atom": 3.7, "centre_eV": null, "lower_mark_eV": null, "upper_mark_eV": 0.0}, "Cl 3p": {"electrons_per_atom": 5.5, "centre_eV": -2.42, "lower_mark_eV": -4.4, "upper_mark_eV": -1.5}}, "shares_within_0.3_eV_of_the_valence_band_top_percent": {"Se 4p": 67, "Cl 3p": 32, "the rest": 1}, "shares_within_0.3_eV_of_the_conduction_band_bottom_percent": {"Se 4p": 53, "Cl 3p": 35, "the rest": 11}, "shares_of_the_highest_filled_state_percent": {"Se 4p": 66, "Cl 3p": 33, "the rest": 1}, "shares_of_the_lowest_empty_state_percent": {"Se 4p": 53, "Cl 3p": 33, "the rest": 14}}, "ground_state": {"method": "r²SCAN+rVV10", "program": "our DFT code", "energy_above_hull_meV_per_atom": 44, "magnetic_order": "none"}, "notes_on_the_results": {"notes": ["Part of Se 4p lies far down, among the s bands, which pull its lower mark down to −8.0 eV, and can pull its centre too, which comes out at −2.85 eV, so neither is given as a value.", "The highest energy at which Rb 4p holds most of the states is −9.49 eV, and the next band begins 4.45 eV above that."]}, "run_times": {"this_property": ["Our DFT code, r²SCAN+rVV10 single point with density of states (7 atoms, 5×5×5 k-mesh, 11×11×11 k-mesh for the density of states): 5 s on 16 vCPUs (AMD EPYC)."]}}